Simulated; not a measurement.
{"material": "Mo(110) on MoO₂(010) (tugarinovite structure)", "family": "metal films on metallic oxides", "design": {"metal": "Mo(110)", "substrate": "MoO2(010)"}, "interface": "Mo(110) on MoO₂(010) (tugarinovite structure)", "metal_structure": "bcc", "model": "A clean film on a clean face, at 0 K. It is strained to a common cell with at least six of its atoms to a layer, and never to a smaller one or a multiple of that, even where the two lattices match, so it usually meets the face at many different sites. The work of adhesion is the work to part them, or twice the metal's surface energy if that is less. The contact angle follows from it by the Young–Dupré equation.", "method": "r²SCAN+rVV10 with PAW at 450 eV, in the DFT code. The learned potential PET-MAD searched for the face's reconstruction and the film's placing, and DFT relaxed the lowest that it found, with the ceramic's lower half held and the film's outer layers rigid. There is no dipole correction. Each material's crystal and surface energy, and an insulator's band edges, were calculated once beforehand, and aren't among this design's timed runs.", "check_against_measurements": {"summary": "No measurement of wetting was found for these crystals, so the values are unchecked. On insulating oxides and halides, the same method's changes were 0.73 J/m² off, against 0.84 for predicting none.", "properties": {}}, "known_limit": "There is no Hubbard U, and no spin unless the metal is a magnet, so the oxide's metal ions at the cut face may be poorly described.", "work_of_adhesion_J_per_m2": 3.25, "work_to_part_J_per_m2": 3.25, "work_to_part_before_sides_relax_J_per_m2": 5.51, "work_to_part_by_PET_MAD_J_per_m2": 2.14, "contact_angle_degrees": 92, "metal_surface_energy_J_per_m2": 3.37, "ceramic_surface_energy_mean_of_both_faces_J_per_m2": 2.05, "first_layer_above_highest_ceramic_atom_angstrom": 1.38, "first_layer_to_nearest_ceramic_atom": {"Mo–O": {"least_angstrom": 2.05, "mean_angstrom": 2.2}, "Mo–Mo": {"least_angstrom": 2.6, "mean_angstrom": 2.92}}, "in_the_top_angstrom_of_a_cell_of_the_bare_face": "2 O", "area_angstrom2": 80.6, "film_principal_strains": [0.0148, -0.0531], "angle_as_laid_between_film_shortest_in_plane_bond_and_face_shortest_repeat_degrees": 0.0, "k_mesh": [5, 2, 1], "crystals": ["MoO₂ is indexed in P21/c, with a = 5.522 Å, b = 4.864 Å, c = 5.625 Å, β = 120.2°, as DFT relaxed it. It started from the Materials Project's entry mp-559140, which PET-MAD relaxed first."], "structure_relaxed_by_PET_MAD": {"cell_angstrom": [[-2.775, 4.774, 0.0], [-11.326, -9.549, 0.0], [0.0, 0.0, 28.813]], "elements": ["O", "O", "O", "O", "O", "O", "Mo", "Mo", "Mo", "Mo", "Mo", "Mo", "O", "O", "O", "O", "O", "O", "O", "O", "O", "O", "O", "O", "Mo", "Mo", "Mo", "Mo", "Mo", "Mo", "O", "O", "O", "O", "O", "O", "O", "O", "O", "O", "O", "O", "Mo", "Mo", "Mo", "Mo", "Mo", "Mo", "O", "O", "O", "O", "O", "O", "O", "O", "O", "O", "O", "O", "Mo", "Mo", "Mo", "Mo", "Mo", "Mo", "O", "O", "O", "O", "O", "O", "Mo", "Mo", "Mo", "Mo", "Mo", "Mo", "Mo", "Mo", "Mo", "Mo", "Mo", "Mo", "Mo", "Mo", "Mo", "Mo", "Mo", "Mo", "Mo", "Mo", "Mo", "Mo", "Mo", "Mo", "Mo", "Mo", "Mo", "Mo", "Mo", "Mo", "Mo", "Mo", "Mo", "Mo", "Mo", "Mo", "Mo", "Mo", "Mo", "Mo", "Mo", "Mo", "Mo", "Mo", "Mo", "Mo", "Mo", "Mo"], "positions_angstrom": [[-4.061, 2.429, 5.5], [-6.912, -2.346, 5.5], [-9.763, -7.12, 5.5], [-0.707, 0.467, 5.949], [-6.332, 0.467, 5.949], [-9.183, -4.307, 5.949], [-4.832, 1.292, 6.766], [-7.683, -3.482, 6.766], [-10.533, -8.257, 6.766], [-3.63, 3.603, 6.934], [-6.48, -1.171, 6.934], [-9.331, -5.946, 6.934], [-4.733, -0.58, 7.657], [-7.584, -5.354, 7.657], [-13.209, -5.354, 7.657], [-3.173, 1.88, 7.828], [-6.023, -2.894, 7.828], [-11.648, -2.894, 7.828], [-5.963, 1.842, 8.226], [-8.814, -2.933, 8.226], [-11.665, -7.707, 8.226], [-2.015, -0.525, 8.269], [-7.64, -0.525, 8.269], [-10.491, -5.299, 8.269], [-3.651, -1.298, 9.26], [-9.276, -1.298, 9.26], [-12.127, -6.073, 9.26], [-1.968, 1.31, 9.29], [-4.818, -3.465, 9.29], [-10.444, -3.465, 9.29], [-3.64, 0.527, 10.223], [-6.491, -4.247, 10.223], [-12.116, -4.247, 10.223], [-2.396, 2.928, 10.324], [-5.246, -1.846, 10.324], [-8.097, -6.62, 10.324], [-2.433, -1.86, 10.656], [-8.058, -1.862, 10.662], [-10.93, -6.604, 10.662], [-0.839, 0.545, 10.762], [-6.455, 0.508, 10.731], [-9.31, -4.239, 10.746], [-4.745, 1.253, 11.65], [-7.611, -3.504, 11.677], [-10.513, -8.223, 11.7], [-3.637, 3.48, 11.749], [-6.446, -1.324, 11.746], [-9.351, -6.041, 11.761], [-4.769, -0.584, 12.637], [-7.655, -5.29, 12.687], [-13.326, -5.224, 12.712], [-3.156, 1.812, 12.686], [-6.033, -2.96, 12.783], [-11.707, -2.893, 12.767], [-5.935, 1.781, 13.116], [-8.846, -2.952, 13.176], [-11.754, -7.632, 13.252], [-1.964, -0.545, 13.238], [-7.55, -0.596, 13.213], [-10.495, -5.28, 13.278], [-3.582, -1.349, 14.137], [-9.243, -1.281, 14.106], [-12.222, -5.952, 14.153], [-2.085, 1.292, 14.286], [-4.751, -3.57, 14.148], [-10.524, -3.439, 14.199], [-4.033, 0.556, 14.877], [-6.664, -4.137, 15.15], [-12.57, -3.702, 15.169], [-14.269, -6.526, 15.133], [-5.324, -1.89, 15.183], [-11.045, -1.524, 15.164], [-8.116, -0.218, 16.527], [-9.566, 2.289, 16.553], [-11.101, 0.204, 16.512], [-12.653, -1.89, 16.488], [-14.294, -3.805, 16.499], [-15.994, -5.737, 16.452], [-17.809, -7.61, 16.538], [-9.703, -2.329, 16.571], [-11.29, -4.452, 16.585], [-15.634, -1.624, 16.662], [-17.494, -3.341, 16.63], [-19.232, -5.158, 16.582], [-6.564, -0.325, 18.826], [-7.968, 2.056, 18.778], [-9.595, 0.029, 18.778], [-11.232, -1.998, 18.803], [-12.867, -4.014, 18.812], [-14.542, -5.961, 18.833], [-16.23, -7.9, 18.845], [-10.971, 2.419, 18.839], [-12.589, 0.38, 18.852], [-14.216, -1.639, 18.886], [-15.932, -3.615, 18.83], [-17.621, -5.53, 18.778], [-8.058, -0.186, 21.09], [-9.445, 2.201, 21.09], [-11.102, 0.212, 21.09], [-12.758, -1.778, 21.09], [-14.415, -3.767, 21.09], [-16.071, -5.756, 21.09], [-17.728, -7.746, 21.09], [-9.714, -2.175, 21.09], [-11.371, -4.165, 21.09], [-15.802, -1.38, 21.09], [-17.459, -3.369, 21.09], [-19.115, -5.358, 21.09], [-6.536, -0.385, 23.313], [-7.923, 2.002, 23.313], [-9.58, 0.013, 23.313], [-11.236, -1.976, 23.313], [-12.893, -3.966, 23.313], [-14.549, -5.955, 23.313], [-16.206, -7.944, 23.313], [-10.967, 2.4, 23.313], [-12.624, 0.411, 23.313], [-14.28, -1.579, 23.313], [-15.937, -3.568, 23.313], [-17.593, -5.557, 23.313]]}, "structure_relaxed_by_DFT": {"cell_angstrom": [[-2.775, 4.774, 0.0], [-11.326, -9.549, 0.0], [0.0, 0.0, 28.813]], "elements": ["O", "O", "O", "O", "O", "O", "Mo", "Mo", "Mo", "Mo", "Mo", "Mo", "O", "O", "O", "O", "O", "O", "O", "O", "O", "O", "O", "O", "Mo", "Mo", "Mo", "Mo", "Mo", "Mo", "O", "O", "O", "O", "O", "O", "O", "O", "O", "O", "O", "O", "Mo", "Mo", "Mo", "Mo", "Mo", "Mo", "O", "O", "O", "O", "O", "O", "O", "O", "O", "O", "O", "O", "Mo", "Mo", "Mo", "Mo", "Mo", "Mo", "O", "O", "O", "O", "O", "O", "Mo", "Mo", "Mo", "Mo", "Mo", "Mo", "Mo", "Mo", "Mo", "Mo", "Mo", "Mo", "Mo", "Mo", "Mo", "Mo", "Mo", "Mo", "Mo", "Mo", "Mo", "Mo", "Mo", "Mo", "Mo", "Mo", "Mo", "Mo", "Mo", "Mo", "Mo", "Mo", "Mo", "Mo", "Mo", "Mo", "Mo", "Mo", "Mo", "Mo", "Mo", "Mo", "Mo", "Mo", "Mo", "Mo", "Mo", "Mo"], "positions_angstrom": [[-4.061, 2.429, 5.5], [-6.912, -2.346, 5.5], [-9.763, -7.12, 5.5], [-0.707, 0.467, 5.949], [-6.332, 0.467, 5.949], [-9.183, -4.307, 5.949], [-4.832, 1.292, 6.766], [-7.683, -3.482, 6.766], [-10.533, -8.257, 6.766], [-3.63, 3.603, 6.934], [-6.48, -1.171, 6.934], [-9.331, -5.946, 6.934], [-4.733, -0.58, 7.657], [-7.584, -5.354, 7.657], [-13.209, -5.354, 7.657], [-3.173, 1.88, 7.828], [-6.023, -2.894, 7.828], [-11.648, -2.894, 7.828], [-5.963, 1.842, 8.226], [-8.814, -2.933, 8.226], [-11.665, -7.707, 8.226], [-2.015, -0.525, 8.269], [-7.64, -0.525, 8.269], [-10.491, -5.299, 8.269], [-3.651, -1.298, 9.26], [-9.276, -1.298, 9.26], [-12.127, -6.073, 9.26], [-1.968, 1.31, 9.29], [-4.818, -3.465, 9.29], [-10.444, -3.465, 9.29], [-3.64, 0.527, 10.223], [-6.491, -4.247, 10.223], [-12.116, -4.247, 10.223], [-2.396, 2.928, 10.324], [-5.246, -1.846, 10.324], [-8.097, -6.62, 10.324], [-2.444, -1.854, 10.675], [-8.06, -1.856, 10.668], [-10.933, -6.599, 10.671], [-0.844, 0.546, 10.751], [-6.461, 0.523, 10.742], [-9.313, -4.241, 10.731], [-4.757, 1.265, 11.677], [-7.608, -3.503, 11.664], [-10.509, -8.222, 11.695], [-3.643, 3.486, 11.758], [-6.452, -1.309, 11.745], [-9.34, -6.044, 11.748], [-4.729, -0.564, 12.56], [-7.645, -5.288, 12.672], [-13.316, -5.224, 12.688], [-3.128, 1.807, 12.674], [-5.995, -3.006, 12.691], [-11.662, -2.919, 12.716], [-5.918, 1.774, 13.172], [-8.814, -2.965, 13.141], [-11.694, -7.639, 13.241], [-1.958, -0.551, 13.21], [-7.557, -0.591, 13.198], [-10.457, -5.284, 13.228], [-3.63, -1.328, 14.128], [-9.211, -1.314, 14.072], [-12.195, -5.95, 14.108], [-2.021, 1.277, 14.251], [-4.78, -3.499, 14.163], [-10.487, -3.458, 14.146], [-3.962, 0.566, 14.834], [-6.605, -4.197, 15.108], [-12.49, -3.753, 15.114], [-14.219, -6.54, 15.106], [-5.558, -1.691, 14.846], [-10.988, -1.55, 15.157], [-7.957, -0.288, 16.512], [-9.345, 2.203, 16.498], [-10.952, 0.138, 16.51], [-12.529, -1.968, 16.487], [-14.143, -3.927, 16.52], [-15.862, -5.883, 16.427], [-17.591, -7.809, 16.64], [-9.566, -2.391, 16.565], [-11.162, -4.508, 16.527], [-15.518, -1.714, 16.59], [-17.341, -3.462, 16.604], [-18.983, -5.406, 16.506], [-6.406, -0.477, 18.804], [-7.803, 1.912, 18.749], [-9.46, -0.09, 18.741], [-11.093, -2.118, 18.756], [-12.732, -4.121, 18.77], [-14.399, -6.085, 18.801], [-16.068, -8.04, 18.808], [-10.824, 2.31, 18.803], [-12.462, 0.283, 18.81], [-14.084, -1.735, 18.839], [-15.774, -3.72, 18.793], [-17.462, -5.632, 18.782], [-7.912, -0.299, 21.05], [-9.299, 2.088, 21.05], [-10.956, 0.099, 21.05], [-12.612, -1.89, 21.05], [-14.269, -3.88, 21.05], [-15.925, -5.869, 21.05], [-17.582, -7.858, 21.05], [-9.569, -2.288, 21.05], [-11.225, -4.278, 21.05], [-15.656, -1.492, 21.05], [-17.313, -3.482, 21.05], [-18.969, -5.471, 21.05], [-6.39, -0.498, 23.273], [-7.778, 1.889, 23.273], [-9.434, -0.1, 23.273], [-11.09, -2.089, 23.273], [-12.747, -4.079, 23.273], [-14.404, -6.068, 23.273], [-16.06, -8.057, 23.273], [-10.821, 2.287, 23.273], [-12.478, 0.298, 23.273], [-14.134, -1.692, 23.273], [-15.791, -3.681, 23.273], [-17.447, -5.67, 23.273]]}, "run_times": ["search of a film's placings with PET-MAD (120 atoms): 117 s on 16 vCPUs (AMD EPYC).", "r²SCAN+rVV10 relaxation of a slab, 6 runs (48 to 120 atoms): 35 to 843 s each on 16 vCPUs (AMD EPYC)."]}